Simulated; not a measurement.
{"formula": "BaInGaF6", "space_group": "P3m1", "property": "point defect", "of": {"defect": "Ba vacancy"}, "method": {"name": "r²SCAN supercell at one k-point, searched from several starting structures in PBEsol, corrected for its size, and set against HSE06's band edges", "program": "VASP 6.6.1, with our DFT code for the band edges and the permittivity, and pydefect 0.10.1 for the correction"}, "notes": ["Charges from +2 to −2 were calculated, in a supercell of 54 atoms whose images lie 9.9 Å apart. There, at one mean-value k-point, away from Γ, VASP relaxed 25 defect structures with PBEsol, and then, with r²SCAN, the best at each charge that the defect held. A relaxation stops, often at its first step in the second functional, once it is predicted to gain under 4 meV more in the first or 8 meV in the second, and that gain is counted. One that runs out of steps may have up to 50 meV left. The size correction (after Kumagai and Oba) uses a static permittivity of 19 to 29 by axis.", "The remaining notes are on the crystal's structure and ground state.", "The gap of a halide in r²SCAN is typically 25 to 35% too narrow, by our tests."], "caution": "Some of these results are doubtful; see the notes after them.", "structure": {"cell": {"a": 5.736, "c": 4.709}, "sites": [["Ba", "1a", 0, 0, 0], ["In", "1b", "1/3", "2/3", 0.4682], ["Ga", "1c", "2/3", "1/3", 0.6732], ["F", "3d", 0.5093, 0.4907, 0.9032], ["F", "3d", 0.8302, 0.1698, 0.4653]], "relaxed_in": "r²SCAN", "starting_structure": "a calculated one from the Alexandria database"}, "values": {"stable_charges": null, "transition_levels": null, "formation_energy_with_fermi_level_at_valence_band_top_eV": null, "formation_energy_with_fermi_level_in_mid_gap_eV": null}, "ground_state": {"method": "r²SCAN", "program": "our DFT code", "energy_above_hull_meV_per_atom": 43, "magnetic_order": "none"}, "notes_on_the_results": {"notes": ["The band edges are HSE06's, by our DFT code, 4.8 eV apart. Aligned by the mean electrostatic potential, HSE06's valence-band top lies 0.38 eV below r²SCAN's, and its conduction-band bottom 0.28 eV above r²SCAN's, whose gap is 4.15 eV with the supercell's settings. Unless it is said below, a deep level stays put while those edges move, so its depth changes by that edge's shift.", "The defect's levels aren't settled, since at a charge of +2, +1 and 0 the whole cell rearranged. Started from the same rearrangement, the perfect supercell gains nothing that matters in PBEsol, so the rearrangement is the defect's own, and reaches too far for this cell.", "The study goes on without counting those runs of the defect, so none of the numbers below is settled. That leaves no calculated state at a charge of +2 and +1, though one there may be stable. It may lie far lower, so any formation energy below may be far too high, and any charge beyond those that were calculated is a guess. As the Fermi level rises through the gap, the defect's charge goes from 0 to −1, then −2. (0/−1) isn't settled: at a charge of 0, a state that holds its hole may be missing. (−1/−2) lies 1.62 eV above the valence-band top and 3.20 eV below the conduction-band bottom: its hole traps itself on a single In (one with 8 F neighbours). That comes from the closed shell's own orbital, counted from the band edge, which avoids the self-interaction that spreads such a carrier. This level moves with that edge, so HSE06's shift is no part of its depth. It isn't known whether the defect can turn positive.", "At a charge of −2, its 12 nearest F (at first 2.76 to 3.03 Å away) move about 0.1 Å outwards. At a charge of −1 the defect has the trapped hole. 65% of its orbital is on one In. The In's 8 bonds to F, of 2.66 to 2.92 Å, change by between −0.43 and +0.12 Å. The In moves 0.48 Å relative to those neighbours.", "Formation energy, not settled: −1.31 eV with the Fermi level in mid-gap (1.84 eV or less at the valence-band top and −6.12 eV at the conduction-band bottom), under the conditions of growth that favour the defect most, with a chemical potential, counted from the element at 0 K, of −5.57 eV for Ba, in equilibrium with elemental In, solid InF₂ from Alexandria, solid BaGaF₅ from the Materials Project and solid InGaF₆ from Alexandria. Under the conditions that favour it least, it costs 0.12 eV more. Where the energy is below zero, the defect would form until it had moved the Fermi level. These energies put the crystal 43 meV per atom above its competing phases of other formulas, so it is taken as level with them, which narrows the chemical potentials' range or fixes them.", "At a charge of −1 the defect can capture an electron from the conduction-band bottom, which frees 3.20 eV. Its luminescence isn't settled, since its levels aren't, so these numbers are only for information. The atoms then move, by 6.6 amu^½ Å in mass-weighted distance, and give 1.58 eV to phonons, so the emission peaks at 1.62 eV. Of that relaxation, 0.55 eV is the correction for the cell's size, mostly for the ions' polarisation beyond it. The motion and its forces are only those within the cell. By the forces that set off that motion, the phonons' mean energy is 37 meV, and so the Huang–Rhys factor is 42. That makes the band 0.57 eV wide at half its height in the cold, and 0.73 eV at 300 K. The two states' parabolas cross 0.42 eV up, which is the classical barrier to capture without light. Any error in HSE06's gap passes into these energies.", "At a charge of +2, +1 and 0 at least one starting structure didn't settle, or rearranged the whole cell, and is left out. At a charge of 0 or above, the vacancy's holes can bond the anions around it in many ways. So further starting structures brought those anions together, or moved one towards the empty site. The most promising new structures, if any, were also relaxed in r²SCAN, and count where it finds them clearly lower. A still lower one isn't ruled out.", "These further numbers aren't settled. States at a charge of +2, +1 and 0 aren't counted, since the whole cell rearranged. If they are counted, then by r²SCAN's own states, at +2, +1, 0, −1 and −2, without the trapped one, (+2/−2) lies 1.21 eV above the valence-band top, the metastable (0/−1) lies 1.30 eV above the valence-band top, the uncounted state at a charge of +1 misses being stable by 1.12 eV and the uncounted state at a charge of 0 misses being stable by 0.31 eV."], "on_the_method": {"known_error": "This sort of defect wasn't checked systematically, but donors' levels deeper than 0.1 eV were 0.4 eV from measured ones on average, and anion vacancies' 0.6 eV; formation energies were 0.5 eV off for Schottky and Frenkel pairs, nearly all in halides, and a like calculation of neutral oxygen vacancies was 0.8 eV off."}}, "run_times": {"this_property": ["Our DFT code, r²SCAN single point (9 atoms, 80 k-points): 8 s on 4 vCPUs (Intel Xeon).", "Our DFT code, HSE06 single point (9 atoms, 48 k-points): 15 s on 16 vCPUs (Intel Xeon).", "Our DFT code, r²SCAN single point with band energies (9 atoms, 150 k-points, bands at 4 k-points): 9 s on 4 vCPUs (Intel Xeon).", "Our DFT code, r²SCAN DFPT Γ-point phonons, permittivity and Born charges with their ground state (9 atoms, 80 k-points, further k-points of its own for the field's response): 34 s on 16 vCPUs (Intel Xeon).", "pydefect, finite-size charge corrections, 27 runs: 2 to 4 s each on 4 vCPUs, summing to 65 s.", "Its runs, timed or not, include those on the perfect crystal, and any on an element, but not those behind its hull of competing phases."]}}